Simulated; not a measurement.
{"formula": "Fe2NiPd", "space_group": "P4/mmm", "property": "surface energy and work function", "of": {"face": "(0 0 1)", "terminations": ["NiPd, with 2 Fe at 1.85 Å beneath it as cut", "2 Fe, with NiPd at 1.85 Å beneath it as cut"]}, "method": {"name": "r²SCAN on a slab", "program": "dft", "known_error": "In our r²SCAN tests on four faces of Fe and Ni, work functions were 0.25 to 1.0 eV too low, and Fe's mean surface energy matched measurement; other magnets' are untested."}, "notes": ["The slab was started in the crystal's magnetic order, and no other was tried at the face.", "The surface stress is rough: in our test on one face of a metal, it went from 0.8 to 1.9 N/m with the mesh and the thickness.", "The moments are sizes, for each element's outermost atoms, however deep those lie. Each is within a sphere whose radius is about 0.4 of its atom's shortest bond, so a change in that bond at the face changes the value by that alone.", "The cut breaks 29.7 Fe–Ni (2.61 Å) and 29.7 Fe–Pd (2.61 Å) bonds per nm², for the two new faces together.", "The slab's two sides differ, so its energy and stress are their means, and any pair of numbers is in the order of the terminations.", "The slab is bare and stoichiometric. A learned potential (PET-OMat) chose its cut and starting positions, from which r²SCAN relaxed it, with its middle held. A reconstruction may have been missed, and no other thickness was tried.", "The remaining notes are on the crystal's structure and ground state.", "r²SCAN puts the magnetic metals Cr, Fe and Co too low in energy beside many of their compounds, so one that has been made can seem unstable, most of all where that element is among its competing phases.", "r²SCAN can give a metal moments that are too large, or that the real one lacks, and can choose the wrong order."], "structure": {"cell": {"a": 3.669, "c": 3.703}, "sites": [["Fe", "2e", 0, 0.5, 0.5], ["Ni", "1a", 0, 0, 0], ["Pd", "1c", 0.5, 0.5, 0]], "relaxed_in": "r²SCAN", "starting_structure": "a calculated one from the Alexandria database", "slab": {"atoms": 12, "thickness_A": 11.1, "surface_cell": {"a": 3.67, "b": 3.67, "gamma": 90.0}}}, "values": {"mean_surface_energy_J_per_m2": 2.24, "work_function_eV": [4.47, 4.55], "mean_tensile_surface_stress_averaged_over_directions_N_per_m": 2.0, "outer_atoms_move_out_from_slab_middle_A": [{"Ni": -0.18, "Pd": 0.02}, {"Fe": -0.02}], "moment_within_spheres_of_topmost_atoms_μB": [{"Ni": 0.94, "Pd": 0.28, "Fe": 3.12}, {"Ni": 0.86, "Pd": 0.33, "Fe": 3.17}], "their_moment_within_spheres_in_the_crystal_μB": [{"Ni": 0.81, "Pd": 0.34, "Fe": 3.11}, {"Ni": 0.81, "Pd": 0.34, "Fe": 3.11}]}, "ground_state": {"method": "r²SCAN", "program": "dft", "energy_above_hull_meV_per_atom": 29, "magnetic_order": "ferromagnetic"}, "run_times": {"this_property": ["The learned potential PET-OMat, first guess at the structure, which DFT may not use (4 atoms): 10 s on 4 vCPUs (AMD EPYC).", "The learned potential PET-OMat, screening and relaxations of candidate slabs, 3 runs (at most 96 atoms): from 19 s (1 face) to 2.3 min (13 faces) on 16 vCPUs (AMD EPYC), summing to 3.0 min.", "r²SCAN relaxation in a fixed cell, 3 runs (spin-polarised, cell with vacuum): from 26 s (12 atoms, 100 k-points, 4 steps) to 1.9 min (20 atoms, 49 k-points, 7 steps) on 16 vCPUs (Intel Xeon), summing to 2.9 min.", "r²SCAN single point, 3 runs (spin-polarised, cell with vacuum): from 41 s (12 atoms, 225 k-points) to 69 s (20 atoms, 121 k-points) on 16 vCPUs (Intel Xeon), summing to 2.9 min.", "r²SCAN single point, 3 runs (4 atoms, spin-polarised): from 18 s (4,050 k-points) to 3.2 min (3,751 k-points) on 4 vCPUs, summing to 4.0 min.", "Together these used 2.6 vCPU-hours.", "These runs were for 3 cuts of its faces together."]}}